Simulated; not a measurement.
{"formula": "Y3IrPtIn3", "space_group": "P-6", "property": "optical response and colour of a metal", "method": {"name": "r²SCAN", "program": "dft", "known_error": "In our tests on 21 metals, its reflectance near 633 nm missed the measured one by 4 percentage points in the median, but by 19 to 28 in copper, TiN and AuAl₂, and in an earlier test by 38 in VN."}, "notes": ["The spectrum is that of independent particles, without local fields or spin–orbit coupling. The free electrons' damping isn't calculated, but taken as 0.1 eV. The transitions between bands are smeared by 0.1 eV, and their lifetimes, which would smooth peaks and dips, are left out.", "A reflectance is a flat surface's at normal incidence, and the colour is that of its mirror reflection in daylight. They and ε are means over polarisations. The film is free-standing and has that mean ε, and the sunlight is AM1.5G. The sphere is far smaller than the wavelength, and a value for a range is a mean over photon energy.", "The lowest plasmon is taken as the first energy at which ε₁ rises through zero with an ε₂ under 2, or under 5 if that zero is sharp. The strongest peak of energy loss can lie far higher. Over 8 eV ε₁ often grazes zero, so the plasmon can be many eV wide, and another zero could have counted. Its energy hasn't been tested against measurement."], "structure": {"cell": {"a": 7.638, "c": 3.66}, "sites": [["Y", "3j", 0.0841, 0.3257, 0], ["Ir", "1b", 0, 0, 0.5], ["Pt", "1d", "1/3", "2/3", 0.5], ["In", "3k", 0.433, 0.3322, 0.5]], "relaxed_in": "r²SCAN", "starting_structure": "a calculated one from the Open Quantum Materials Database"}, "values": {"unscreened_plasma_energy_of_free_electrons_eV": 4.07, "least_unscreened_plasma_energy_over_polarisations_eV": 3.56, "polarisation_of_plasmon_and_onset": "along c", "lowest_plasmon_eV": 13.15, "interband_onset_eV": null, "reflectance_percent": {"450 nm": 50, "550 nm": 54, "633 nm": 56, "650 nm": 57}, "permittivity_at_633_nm": {"ε1": -4.3, "ε2": 17}, "interband_ε2": {"0.5 eV": 82, "0.75 eV": 55, "1 eV": 45, "1.25 eV": 29, "1.5 eV": 25, "2 eV": 17, "3 eV": 12, "5 eV": 6.7}, "plasmonic_quality_−ε1/ε2_at_633_nm": 0.26, "colour_CIELAB": {"L*": 79, "a*": 0, "b*": 4, "C*": 4}, "sunlight_absorbed_by_an_opaque_piece_percent": 38, "daylight_through_a_10_nm_film_percent": 27, "width_of_hyperbolic_range_eV": 0.0, "absorption_of_a_small_sphere_in_water_um2_per_um3": {"400 to 700 nm": 19, "700 to 1350 nm": 4.9}, "mean_interband_ε2_from_800_to_2500_nm": 44}, "ground_state": {"method": "r²SCAN", "program": "dft", "energy_above_hull_meV_per_atom": 26, "magnetic_order": "none"}, "notes_on_the_results": {"notes": ["The free electrons' plasma energy is 4.07 eV (3.6 across c and 4.9 along c). The plasmon is given for light polarised along c, where the crystal conducts best. That polarisation's ε₁ first rises through zero at 4.05 eV, but with an ε₂ of 9.3 that is too damped to count as a plasmon. The lowest zero that is sharp, or has little loss, is the plasmon at 13.15 eV.", "For light polarised along c, the ε₂ of the transitions between bands is already over 1 at 0.3 eV, the lowest energy that is looked at, so no onset is given. A clear window, in which it stays under 1 just above the plasmon, is looked for only where the plasmon lies under 5 eV.", "At 633 nm, depending on the polarisation, it reflects 57% across c and 55% along c, a contrast of 2 points.", "The absorption of a small sphere of it in water has no strong, clear peak between 0.5 and 5 eV, but rises to 81 μm² per μm³ by 5 eV. The sphere's plasmon needs ε₁ near −3.5 and a small ε₂.", "From 4.05 eV to 4.20 eV, ε₁ is negative for one polarisation and positive for another. But to count as hyperbolic it has to be larger in size than ε₂ in both, and no such range is 0.05 eV wide. Within that stretch it comes nearest at 4.12 eV, where ε is −3.0 + 10i across c and 0.41 + 10i along c."]}, "run_times": {"this_property": ["r²SCAN single point with independent-particle optics (8 atoms, 432 k-points, 134 bands, k·p interpolation between the k-points): 86 s on 4 vCPUs (AMD EPYC)."]}}